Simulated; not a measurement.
{"film": "amorphous In–Ga–Zn oxide (In:Ga:Zn = 5:1:6)", "defect": "one added F", "series": "Added F atoms in amorphous In–Ga–Zn oxide (In:Ga:Zn = 5:1:6), from site to site", "method": "Plane-wave PAW DFT in our DFT code, at the one k-point (¼, ¼, ¼) and at the film's own fixed lattice. r²SCAN found the structures, with the middle of a smooth cutoff at 330 eV in the searches and then at 540 eV. HSE06, DD-PBE0 and HISS are single points at those structures, at 510 eV. DD-PBE0 has 1/ε∞ = 0.256 of exact exchange, by the film's calculated ε∞, and HISS is a double range-separated hybrid. An even number of electrons was relaxed without spin, and then tested for a lower magnetic state in r²SCAN, but not in the hybrids. \"HSE06, relaxed\" is no single point, but has each structure converged again in HSE06. At each charge DFT relaxed starting structures about the site. Where a first round of those gave a form of the wanted sort, with an even number of electrons, a learned potential proposed more. The lowest form of that sort was taken, which needn't be the lowest in the cell. Where hops were searched, it then settled, step by step, into any lower minimum that it reaches with its charge kept, either over less than 0.2 eV or, if that minimum is no hop away, by a way no higher than its lowest hop. The film wasn't annealed about it. Only the ion F⁻ was searched, between the film's atoms or in the place of an O that it pushes out. The first starts lay within about 3.5 Å of the chosen O, and were followed wherever they relaxed to. A formation energy has the Fermi level at the same method's conduction edge, counts F from ½F₂ at rest, and has Kumagai and Oba's correction for a charge's images. The edges are from a 2×2×2 mesh through Γ. Electrons that spread over more than a quarter of the atoms are the band's, and give no value. Atoms' charges and spins, lengths and harmonic wavenumbers are r²SCAN's, the last with all but the defect's own atoms held. A free energy adds the ideal gases, those atoms' modes and an O₂'s spin states, less the chosen O's three modes for each O of the film that those atoms include or replace, and no other change in the film's vibrations or edges. To see whether the glass itself had relaxed, each of r²SCAN's forms was undone and relaxed, which can miss a gain. A form one hop away wasn't, and may include one. It's the end of a hop that was recorded, and others may end lower. In, Ga and Zn count as bonded to O, F or N within 2.65, 2.35 and 2.5 Å, and to Cl within 0.35 more. Two anions are bonded within 2.1 Å, or 2.3 with Cl. A metal's count of O leaves out an added O₂. Its bond to O is broken or made if it passes that length by 0.15 Å on both sides. Coordinates are in Å from the middle of the defect's anions, or from the O that has most of a lone hole, as are a form's distances to the chosen site and to other forms. The film's change leaves out any atom that is added or taken out, with its bonds.", "film's_making": "The film is modelled by 7 cubic, periodic and stoichiometric cells of 162 atoms, with no surface and no hydrogen of their own. A learned potential cooled each from a melt, at 10 K/ps from 1,900 to 700 K, at no pressure. 1 more of this film's cells was dropped for beginning to crystallise. r²SCAN relaxed the cells to zero pressure, though a cube keeps a shear stress of about 1 GPa, and aged them: it put a vacancy (neutral, and +2) or a proton at each O, or a hydride beside each metal atom, relaxed, undid that and relaxed again, and kept any form that was over 0.04 eV lower with no O–O or metal–metal bond. A wider search can still find lower ones. A sputtered or ALD film isn't made so, and its structure may differ.", "known_errors": "At 30 sites of ten such defects in three compositions, r²SCAN's search was repeated with up to twice the starts and other random shakes. Of their 55 forms, 51 kept their energy within 0.05 eV. The other four differed by 0.3 to 0.5 eV (20 to 35% of r²SCAN's mean gap), two each way, so a search can miss a lower form. In cells four times as large, relaxed again in r²SCAN at the lower cutoff and with no new search, 55 formation energies moved by 0.13 eV, and 39 levels by 0.12 (root mean squares; both about 9% of that gap). Those of charged added O, of two holes and of two trapped electrons moved by up to 0.5. At the same structures, 16 r²SCAN levels differed in VASP by 0.04 eV, and 47 formation energies by 0.08 (root mean squares; 3 and 6% of that gap).", "lab_check": "No energy or level of this defect in an amorphous film was compared with a measurement, so those and their trends with composition are unchecked. In crystals, the enthalpies of making ZnF₂ and GaF₃ from their metals' oxides and F₂, with O₂ given off, were compared with measured ones, at 298 K and with r²SCAN's harmonic modes. HSE06's were 2.5% off (0.05 eV for each F; a root mean square), within our bar of 0.2 eV, r²SCAN's and DD-PBE0's 3%, and HISS's 6%. HSE06's gap of amorphous InGaZnO₄ is 21% under measured ones, and DD-PBE0's and HISS's are 8 to 9% over.", "cell": {"atoms": "In30 Ga6 Zn36 O90", "side_Å": 12.78, "film's_density_g/cm³": 6.14}, "site": "cell 3, site 73, an O that was chosen at random, apart from its cell's others", "cell's_gap_eV": {"r²SCAN": 0.97, "HSE06": 2.08, "DD-PBE0": 2.82, "HISS": 2.95, "HSE06, relaxed": 2.13}, "calculated_static_permittivity_in_the_correction": 13.6, "charges": [{"charge": "−1", "starting_structures": "45", "it_is": "a fluoride ion", "its_anions": [{"atom": "F", "its_metals_(and_how_many_O_each_has)": "Zn at 1.98 Å (3 O), Zn at 2.02 Å (3 O)", "Bader_charge_e": -0.8}], "from_the_chosen_site_Å": 1.31, "film's_change": {"furthest_move": "O by 1.54 Å", "move_over_0.5_Å": "5 O and 2 In", "bonds_broken": "2 In–O and 2 Zn–O", "bonds_made": "3 In–O and 2 Zn–O"}, "atoms_within_3.5_Å_xyz": "F 0.00 0.00 0.00; Zn -1.20 1.31 0.87; Zn -0.66 -1.64 -0.97; Ga 1.65 -0.01 -2.19; O -1.76 -2.06 0.59; O -0.87 0.53 2.60; O 0.17 0.96 -2.64; O 1.01 -1.75 -2.00; O 2.75 0.54 -0.73; In -0.74 -1.67 2.31; O -1.14 2.84 -0.31; Zn 0.11 2.61 -1.71; O 1.28 -1.31 2.56; O 1.67 2.25 1.65; In 1.24 0.75 2.99; O -2.15 -1.19 -2.23; O -3.12 1.09 0.36", "its_own_atoms'_wavenumbers_cm⁻¹": [390, 263, 171], "formation_energy_eV": {"r²SCAN": -3.24, "HSE06": -3.08, "DD-PBE0": -3.42, "HISS": -3.59, "HSE06, relaxed": -3.11}, "of_which_the_images'_correction_in_r²SCAN_eV": 0.07, "to_add_for_a_free_energy_eV": {"against": "1 bar of F₂"}}], "note_on_the_runs": "A run of rough relaxations has up to four, with the time of all and the steps of the longest.", "run_times": ["rough r²SCAN relaxations of a search, in our DFT code, 14 runs (162 to 163 atoms): 110 to 1,561 s each on 4 vCPUs (AMD EPYC, Intel Xeon).", "relaxations with a learned potential, and not DFT (163 atoms): 6 s on one shared H100.", "r²SCAN relaxation and single point, in our DFT code, 2 runs (162 to 163 atoms): 326 to 701 s each on 8 vCPUs (Intel Xeon).", "single points in HSE06, DD-PBE0, HISS, with the search for lower states, in our DFT code (163 atoms): 55 s on one H100.", "HSE06 relaxation and single point, in our DFT code (163 atoms): 26 s on one H100.", "r²SCAN force constants by finite differences, in our DFT code, 2 runs (162 to 163 atoms): 215 to 382 s each on 8 vCPUs (AMD EPYC, Intel Xeon).", "the molecule F₂ in each method, with its modes, in our DFT code (2 atoms): 209 s on 8 vCPUs (AMD EPYC 9755).", "rough r²SCAN relaxations of a search, in our DFT code (162 atoms): 49 s on 8 vCPUs (AMD EPYC).", "r²SCAN relaxation and single point, in our DFT code (162 atoms): 16 s on one H200.", "single points in HSE06, DD-PBE0, HISS, with the search for lower states, in our DFT code (162 atoms): 36 s on one H200.", "HSE06 relaxation and single point, in our DFT code (162 atoms): 24 s on one H200.", "single points in r²SCAN, HSE06, DD-PBE0, HISS, with the search for lower states, in our DFT code (162 atoms): 139 s on one H200.", "single points in HSE06, with the search for lower states, in our DFT code (162 atoms): 37 s on one H200."]}